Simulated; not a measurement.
{"material": "amorphous B₂Ti₂O₇ on GaN", "family": "amorphous insulators on GaN and silicon carbide", "design": {"channel": "GaN", "host": "B", "guest": "Ti", "share": 0.5, "nitrogen": 0}, "what": "one cell of amorphous B₂Ti₂O₇", "formula": "Ti20B20O70", "method": "Quenched from the melt with the learned potential PET-MAD, which also gave the vibrations, and relaxed with its cell in r²SCAN (our DFT code). The gap with vibrations is from one snapshot, so its difference from the gap at rest is noisy. A gap is at Γ. It passes over one filled level for every 20 anions, and up to as many empty ones that are spread over fewer than ten atoms. The optical permittivity is from r²SCAN in VASP.", "check_against_measurements": {"summary": "Barriers for holes were compared with 18 photoemission values from three groups, mostly of simple oxides on GaN. A change of insulator within one group's values was 0.63 eV off, against 1.03 eV for predicting no change, but among the metal oxides alone it was hardly better than predicting no change. Barriers for electrons failed the same check (1.6 eV off, no better than no change), and oxynitrides, the interface's own dipole and the other properties are unchecked.", "properties": {"barrier for holes": {"bar": "missed, with an error in a change of 0.63 eV, where 0.5 was allowed and predicting no change gives 1.03", "least_change_taken_as_resolved": "0.65 eV"}}, "failed": {"barrier for electrons": "an error in a change of 1.63 eV, against a bar of 0.50 and 1.60 for predicting no change"}}, "known_limit": "Against 12 measured cases on GaN and SiC, ten of this method's conduction edges were within about 0.8 eV, as often high as low. MgO's was about 3 eV too low, and that of an oxide of Al and Ti 1.5 eV too high. So a change in the barrier for electrons between insulators was no better than predicting none.", "caveats": ["By our own rule, a cell is partly crystallised if its cations' strongest Bragg peak is over half a perfect crystal's. Glassy ones have 0.15 to 0.4 of it, and some lie between.", "The hybrid's gaps of these glasses can miss those of real films by about 2 eV either way. Silica's is 9.9 eV against a measured 8.9 (Afanas'ev and Stesmans, 2000), and MgO's barriers on GaN are 2.3 eV for holes and 0.1 for electrons, against a measured 1.2 and 2.8 (Supardan and colleagues, 2019)."], "quench_ps": 14.4, "partly_crystallised": false, "density_g_cm3": 2.545, "optical_permittivity_zz": 3.339, "gap_ev": {"r2scan": 3.587, "hse06": 4.832, "dielectric_dependent_pbe0": 6.105, "dielectric_dependent_pbe0_with_vibrations": 5.829}, "cations": {"B": {"anions_around": 3.05, "median_bond_angstrom": 1.367}, "Ti": {"anions_around": 4.8, "median_bond_angstrom": 1.854}}, "largest_force_left_ev_angstrom": 0.048, "structure_from_learned_potential": {"lattice_angstrom": [[11.388, 0.0, 0.0], [0.0, 11.388, 0.0], [0.0, 0.0, 11.388]], "sites_fractional": [["O", 0.5141, 0.8856, 0.1936], ["O", 0.0405, 0.2497, 0.4398], ["O", 0.8827, 0.5384, 0.6945], ["O", 0.3996, 0.9534, 0.8496], ["O", 0.5318, 0.2418, 0.6586], ["B", 0.6186, 0.1372, 0.9734], ["O", 0.1376, 0.912, 0.0334], ["O", 0.3327, 0.813, 0.0409], ["O", 0.2122, 0.475, 0.2825], ["Ti", 0.5762, 0.6214, 0.3797], ["O", 0.1768, 0.7355, 0.8652], ["B", 0.1313, 0.1784, 0.4775], ["O", 0.9222, 0.0388, 0.6147], ["O", 0.6536, 0.5927, 0.5206], ["B", 0.991, 0.6935, 0.1564], ["O", 0.1432, 0.8998, 0.2969], ["B", 0.6913, 0.3372, 0.0061], ["Ti", 0.8129, 0.5, 0.1924], ["B", 0.8955, 0.6259, 0.7776], ["Ti", 0.0525, 0.0504, 0.7684], ["B", 0.1541, 0.0175, 0.3224], ["O", 0.9646, 0.9558, 0.8674], ["O", 0.9933, 0.2013, 0.7839], ["B", 0.0362, 0.3093, 0.8135], ["O", 0.5844, 0.0582, 0.0544], ["O", 0.8391, 0.3812, 0.564], ["O", 0.8895, 0.9731, 0.1205], ["O", 0.5892, 0.6931, 0.7622], ["O", 0.9903, 0.7348, 0.0411], ["O", 0.4397, 0.5603, 0.4324], ["O", 0.4634, 0.1487, 0.2476], ["B", 0.2445, 0.3755, 0.8051], ["O", 0.315, 0.8995, 0.5009], ["O", 0.2458, 0.3247, 0.1339], ["O", 0.6948, 0.4339, 0.6945], ["O", 0.902, 0.4519, 0.0671], ["Ti", 0.1885, 0.7345, 0.0226], ["Ti", 0.982, 0.9018, 0.0125], ["Ti", 0.5727, 0.0321, 0.2098], ["O", 0.2556, 0.4506, 0.8974], ["Ti", 0.1665, 0.8508, 0.5567], ["O", 0.4224, 0.4836, 0.0269], ["O", 0.7934, 0.3218, 0.9453], ["O", 0.194, 0.0863, 0.2347], ["O", 0.6667, 0.1037, 0.869], ["Ti", 0.5296, 0.4916, 0.1495], ["O", 0.6055, 0.2548, 0.0004], ["B", 0.3899, 0.4929, 0.5287], ["Ti", 0.4387, 0.992, 0.5276], ["O", 0.1353, 0.9596, 0.6629], ["O", 0.691, 0.8946, 0.8969], ["O", 0.7589, 0.8959, 0.4701], ["O", 0.3367, 0.3235, 0.7516], ["Ti", 0.3615, 0.2332, 0.6225], ["B", 0.8088, 0.4556, 0.6535], ["O", 0.8084, 0.655, 0.8546], ["Ti", 0.3093, 0.1795, 0.1799], ["Ti", 0.4646, 0.2776, 0.3817], ["B", 0.7039, 0.995, 0.8328], ["O", 0.9036, 0.6384, 0.2105], ["O", 0.7296, 0.039, 0.24], ["O", 0.4486, 0.5232, 0.6386], ["Ti", 0.1798, 0.5556, 0.4169], ["Ti", 0.592, 0.5679, 0.6618], ["O", 0.3374, 0.099, 0.0422], ["Ti", 0.6727, 0.7374, 0.8855], ["O", 0.294, 0.2842, 0.3231], ["O", 0.5885, 0.7015, 0.0175], ["O", 0.763, 0.9859, 0.7301], ["Ti", 0.281, 0.985, 0.9547], ["B", 0.845, 0.0098, 0.2276], ["O", 0.9857, 0.3821, 0.8945], ["O", 0.6112, 0.7752, 0.3862], ["B", 0.4259, 0.9845, 0.7381], ["O", 0.011, 0.8419, 0.4933], ["O", 0.8648, 0.3992, 0.302], ["O", 0.2446, 0.5903, 0.0447], ["B", 0.809, 0.065, 0.6535], ["B", 0.2499, 0.3679, 0.2468], ["Ti", 0.9074, 0.9524, 0.4721], ["B", 0.6466, 0.8813, 0.4276], ["B", 0.3101, 0.5017, 0.9897], ["B", 0.1414, 0.7823, 0.3054], ["O", 0.6161, 0.2921, 0.4369], ["O", 0.6766, 0.4334, 0.0786], ["O", 0.179, 0.0657, 0.864], ["O", 0.2648, 0.5168, 0.5372], ["B", 0.894, 0.3846, 0.9695], ["O", 0.0317, 0.5065, 0.4524], ["O", 0.9171, 0.0135, 0.3227], ["Ti", 0.9463, 0.3778, 0.4382], ["O", 0.5677, 0.9729, 0.4211], ["O", 0.4028, 0.3648, 0.5093], ["O", 0.1828, 0.7227, 0.3994], ["O", 0.4878, 0.3846, 0.2472], ["B", 0.1133, 0.7124, 0.7646], ["O", 0.4674, 0.6396, 0.2143], ["O", 0.9983, 0.6844, 0.7806], ["O", 0.5047, 0.9294, 0.6661], ["O", 0.1022, 0.7179, 0.2065], ["Ti", 0.4725, 0.7599, 0.112], ["O", 0.1297, 0.0606, 0.4326], ["O", 0.1356, 0.3492, 0.7614], ["Ti", 0.6591, 0.2838, 0.591], ["O", 0.4188, 0.1458, 0.4727], ["O", 0.3664, 0.0728, 0.6778], ["O", 0.1647, 0.7261, 0.658], ["O", 0.6669, 0.5497, 0.2604], ["O", 0.754, 0.1578, 0.6081], ["O", 0.2077, 0.2111, 0.5599]]}, "structure_after_r2scan": {"lattice_angstrom": [[11.227, -0.121, 0.029], [-0.121, 11.479, -0.152], [0.029, -0.152, 11.613]], "sites_fractional": [["O", 0.5175, 0.8907, 0.1891], ["O", 0.0357, 0.2524, 0.4344], ["O", 0.8824, 0.5462, 0.6933], ["O", 0.3897, 0.9623, 0.8445], ["O", 0.5307, 0.2438, 0.6495], ["B", 0.6145, 0.1469, 0.9652], ["O", 0.1345, 0.9005, 0.0359], ["O", 0.3351, 0.8147, 0.0401], ["O", 0.2157, 0.4679, 0.2781], ["Ti", 0.5767, 0.6281, 0.3776], ["O", 0.1842, 0.7293, 0.8668], ["B", 0.1249, 0.1826, 0.4744], ["O", 0.9267, 0.0467, 0.6055], ["O", 0.6497, 0.6045, 0.5184], ["B", 0.9981, 0.6879, 0.1608], ["O", 0.1558, 0.8975, 0.3098], ["B", 0.6899, 0.3423, 0.0071], ["Ti", 0.8157, 0.4994, 0.1947], ["B", 0.8918, 0.6361, 0.7744], ["Ti", 0.0463, 0.036, 0.7808], ["B", 0.1534, 0.0159, 0.3269], ["O", 0.9601, 0.9327, 0.8701], ["O", 0.9774, 0.1812, 0.8064], ["B", 0.0386, 0.2811, 0.8368], ["O", 0.5958, 0.067, 0.0474], ["O", 0.8395, 0.3918, 0.5582], ["O", 0.8839, 0.9498, 0.1192], ["O", 0.5729, 0.7038, 0.7554], ["O", 0.9978, 0.7168, 0.0446], ["O", 0.4357, 0.5639, 0.4255], ["O", 0.4669, 0.1461, 0.2481], ["B", 0.2518, 0.3587, 0.8177], ["O", 0.3147, 0.9002, 0.5131], ["O", 0.2471, 0.3117, 0.136], ["O", 0.6903, 0.4431, 0.6836], ["O", 0.9078, 0.4526, 0.0705], ["Ti", 0.1914, 0.7279, 0.0214], ["Ti", 0.9782, 0.8808, 0.0117], ["Ti", 0.578, 0.0368, 0.1965], ["O", 0.2572, 0.4356, 0.9087], ["Ti", 0.1665, 0.8454, 0.5651], ["O", 0.4254, 0.4782, 0.0339], ["O", 0.7935, 0.3252, 0.9479], ["O", 0.1898, 0.0813, 0.2376], ["O", 0.6512, 0.1158, 0.8572], ["Ti", 0.5296, 0.4884, 0.1565], ["O", 0.5991, 0.2628, 0.9969], ["B", 0.3878, 0.4951, 0.5201], ["Ti", 0.4384, 0.0007, 0.5323], ["O", 0.1313, 0.9541, 0.67], ["O", 0.6769, 0.9096, 0.8777], ["O", 0.7619, 0.9014, 0.4732], ["O", 0.3426, 0.3426, 0.7425], ["Ti", 0.3563, 0.2414, 0.6191], ["B", 0.8073, 0.4648, 0.6475], ["O", 0.7984, 0.6727, 0.8407], ["Ti", 0.3092, 0.1711, 0.1833], ["Ti", 0.4653, 0.2752, 0.3812], ["B", 0.6954, 0.0104, 0.8199], ["O", 0.9078, 0.6375, 0.2168], ["O", 0.7333, 0.0346, 0.2399], ["O", 0.4451, 0.5317, 0.6281], ["Ti", 0.183, 0.5534, 0.409], ["Ti", 0.5887, 0.577, 0.657], ["O", 0.3416, 0.0888, 0.0484], ["Ti", 0.6615, 0.7536, 0.8721], ["O", 0.2936, 0.2801, 0.3226], ["O", 0.5874, 0.7163, 0.0078], ["O", 0.7699, 0.0056, 0.7282], ["Ti", 0.2793, 0.9776, 0.959], ["B", 0.8464, 0.9939, 0.2256], ["O", 0.9951, 0.3702, 0.9045], ["O", 0.6164, 0.7809, 0.3784], ["B", 0.4187, 0.0046, 0.7397], ["O", 0.0135, 0.8405, 0.4964], ["O", 0.8607, 0.3958, 0.2982], ["O", 0.2499, 0.5875, 0.0445], ["B", 0.8153, 0.0778, 0.6473], ["B", 0.251, 0.3597, 0.246], ["Ti", 0.915, 0.9533, 0.4696], ["B", 0.6487, 0.8846, 0.4302], ["B", 0.313, 0.4949, 0.995], ["B", 0.1491, 0.781, 0.3104], ["O", 0.62, 0.2879, 0.4331], ["O", 0.6784, 0.4362, 0.0831], ["O", 0.1691, 0.055, 0.8784], ["O", 0.2599, 0.5116, 0.5294], ["B", 0.8991, 0.3833, 0.9747], ["O", 0.0297, 0.5089, 0.4408], ["O", 0.9224, 0.9955, 0.3159], ["Ti", 0.9429, 0.3795, 0.4316], ["O", 0.5665, 0.9706, 0.435], ["O", 0.4069, 0.3689, 0.5038], ["O", 0.1881, 0.7192, 0.3999], ["O", 0.4878, 0.383, 0.2522], ["B", 0.117, 0.7103, 0.7682], ["O", 0.4743, 0.6416, 0.2096], ["O", 0.999, 0.6888, 0.7888], ["O", 0.5069, 0.9587, 0.6716], ["O", 0.1091, 0.7207, 0.2092], ["Ti", 0.4746, 0.7611, 0.1102], ["O", 0.1227, 0.0641, 0.4326], ["O", 0.1515, 0.2924, 0.7956], ["Ti", 0.6606, 0.2872, 0.5847], ["O", 0.4134, 0.1476, 0.4722], ["O", 0.3553, 0.0891, 0.6845], ["O", 0.1657, 0.7214, 0.6621], ["O", 0.6691, 0.5508, 0.2648], ["O", 0.7606, 0.1677, 0.6014], ["O", 0.2023, 0.2193, 0.5554]]}, "run_times": ["r²SCAN and HSE06 on the channel's crystal in our DFT code (4 atoms): 11 s on 16 vCPUs (Intel Xeon).", "melt, quench and vibrations of the glass with PET-MAD, 6 runs (110 atoms): 1,914 to 2,860 s each on 4 vCPUs (AMD EPYC).", "r²SCAN relaxation of the glass in our DFT code, 6 runs (110 atoms): 242 to 987 s each on 16 vCPUs (AMD EPYC, Intel Xeon).", "levels of the glass in our DFT code, once with HSE06 and twice with dielectric-dependent PBE0, 6 runs (110 atoms): 272 to 730 s each on 16 vCPUs (AMD EPYC, Intel Xeon).", "melt and quench of the insulator on the channel with PET-MAD, 10 runs (298 atoms): 1,290 to 2,021 s each on 16 vCPUs (AMD EPYC).", "r²SCAN relaxation of the stack in our DFT code, 10 runs (388 atoms): 454 to 888 s each on 16 vCPUs (AMD EPYC)."]}